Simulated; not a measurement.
{"formula": "Cs2Mn(CO3)2", "space_group": "R-3m", "property": "refractive index and optical absorption", "method": {"name": "r²SCAN+U by independent particles, moved to HSE06's gap, without excitons, local fields, phonons or spin–orbit coupling", "program": "dft", "known_error": "We have no test on magnets, and in our tests on 54 other crystals with direct gaps over 1.2 eV, it missed the refractive index measured below the gap by 3% on average."}, "notes": ["In a magnet one shift for all transitions is crude, and those within an ion's own shell, which colour many such crystals, are missing.", "The onsets share the error of HSE06's gap. We have no test on such salts of divalent manganese, and in our tests on ten ionic halides without moments, to which it gave 4 to 6 eV, HSE06 was 1.1 to 2.6 eV narrower than the measured band gap.", "The remaining notes are on the crystal's structure and ground state.", "In our tests on oxides of divalent Mn or Ni, the gap in r²SCAN with a U was mostly too narrow, by up to 1.8 eV.", "r²SCAN+U can choose the wrong magnetic order, or give one to a crystal that really has none."], "values": {"refractive_index_at_long_wavelengths": 1.67, "electronic_permittivity": 2.8, "refractive_index_at_589_nm": 1.69, "refractive_index_at_589_nm_by_polarisation": {"across c": 1.74, "along c": 1.59}, "birefringence_at_long_wavelengths": 0.147, "birefringence_at_589_nm": 0.156, "abbe_number": 53, "onset_of_direct_absorption_at_1_per_μm_eV": 5.83, "onset_above_band_gap_eV": 0.25, "onset_of_direct_absorption_at_10_per_μm_eV": 6.59, "direct_absorption_at_589_nm_per_μm": 0, "efficiency_of_an_ideal_solar_cell_0.5_μm_thick_by_direct_absorption_percent": 0.0}, "structure": {"cell": {"a": 5.409, "c": 20.589}, "sites": [["Cs", "6c", 0, 0, 0.2152], ["Mn", "3a", 0, 0, 0], ["C", "6c", 0, 0, 0.3922], ["O", "18h", 0.1379, 0.8621, 0.6064]], "relaxed_in": "r²SCAN+U (U = 1.7 eV on Mn)", "starting_structure": "a calculated one from the Alexandria database"}, "ground_state": {"method": "r²SCAN+U", "program": "dft", "energy_above_hull_meV_per_atom": 37, "magnetic_order": "antiferromagnetic"}, "notes_on_the_results": {"notes": ["Every transition is moved up by 1.03 eV, which makes the least direct gap 5.59 eV, as in HSE06. That is also its band gap, to within 0.02 eV.", "The transition across r²SCAN+U's least direct gap is weak: its Kane energy 2|p|²/m is 0.02 eV, as a mean over polarisations (0.02 across c and 0.00 along c). The first transition at that point whose mean Kane energy is 1 eV or more lies 1.45 eV higher.", "Some polarisation reaches 1 per μm at 5.75 eV, and at 6.56 eV all of them do, a spread of 0.81 eV. By axis, it is first reached at 5.80 eV across c and 6.55 eV along c. In between, the strongest absorption falls back to 1.5 per μm, at 6.04 eV.", "Up to 13 eV, the mean ε₂, smoothed by 0.1 eV, has peaks of 1.5 at 7.0 eV, 3.2 at 8.1 eV, 2.3 at 10.0 eV and 1.4 at 12.2 eV."]}, "run_times": {"this_property": ["HSE06 single point with band energies (22 atoms, 18 k-points, bands at 7 k-points, spin-polarised): 1.9 min on 16 vCPUs (Intel Xeon).", "r²SCAN+U single point with independent-particle optics (22 atoms, 128 k-points, 159 bands, k·p interpolation between the k-points, spin-polarised): 2.0 min on 16 vCPUs (Intel Xeon).", "r²SCAN+U single point with independent-particle optics (22 atoms, 128 k-points, 1 k-point for the optics, 55 empty bands, spin-polarised): 88 s on 16 vCPUs (Intel Xeon).", "Together these used 86 vCPU-minutes."]}}